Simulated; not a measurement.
{"formula": "La2YRhO6", "space_group": "P2_1/c", "property": "point defect", "of": {"defect": "Y on La's site"}, "method": {"name": "HSE06 supercell at one k-point, with the atoms held where r²SCAN left them after a search in PBEsol, and corrected for its size", "program": "VASP 6.6.1, with our DFT code for the band gap and the permittivities, and pydefect 0.10.1 for the correction"}, "notes": ["Charges from +2 to −2 were calculated, in a supercell of 80 atoms whose images lie 11.4 Å apart. There, at one mean-value k-point, away from Γ, VASP relaxed 16 defect structures with PBEsol, and then, with r²SCAN, the best at each charge that the defect held. A relaxation stops, often at its first step in the second functional, once it is predicted to gain under 4 meV more in the first or 8 meV in the second, and that gain is counted. One that runs out of steps may have up to 50 meV left. The size correction (after Kumagai and Oba) uses a static permittivity of 21 to 23 by axis.", "An electron that might trap itself beside it wasn't sought. Only the nearest neighbours are listed, so longer bonds may be left out.", "In such a compound of Rh, HSE06's gap may be too wide as well as too narrow, and the levels' depths err with it.", "The remaining notes are on the crystal's structure and ground state.", "In our tests on compounds of Rh, Ir, Pd, Pt or Au with oxygen or a halogen, the gap in r²SCAN was typically 30 to 50% narrower than HSE06's, which may itself be too wide."], "caution": "Some of these results are doubtful; see the notes after them.", "structure": {"cell": {"a": 5.712, "b": 5.904, "c": 9.88, "beta": 124.25}, "sites": [["La", "4e", 0.2673, 0.0536, 0.7509], ["Y", "2a", 0, 0, 0], ["Rh", "2d", 0.5, 0, 0.5], ["O", "4e", 0.1536, 0.0382, 0.2612], ["O", "4e", 0.2649, 0.6949, 0.0554], ["O", "4e", 0.3678, 0.2098, 0.0563]], "relaxed_in": "r²SCAN", "starting_structure": "a calculated one from the Alexandria database"}, "values": {"host_band_gap_eV": 3.63, "stable_charges": null, "transition_levels": [{"charges": "+1/0", "above_valence_band_eV": null, "below_conduction_band_eV": null}]}, "ground_state": {"method": "r²SCAN", "program": "our DFT code", "energy_above_hull_meV_per_atom": 32, "magnetic_order": "none"}, "notes_on_the_results": {"notes": ["VASP then ran HSE06 on two of the defect's structures and on the perfect cell, with the atoms held. Those are the states that were stable in r²SCAN or might become so, and the hybrid hasn't tested any other charge. The valence-band top is the perfect cell's highest level, moved by r²SCAN's step from its k-point to the true top, and the gap of 3.6 eV is HSE06's by our DFT code.", "The study in r²SCAN has these doubts. A hole traps itself beside it by 0.47 eV, and in the perfect crystal by 0.46 eV, so the defect hardly binds it, and the energy and levels at a charge of +1 aren't counted. The hybrid ran only on its structures, so a level beside a charge of +1 isn't settled here either.", "As the Fermi level rises through the gap, the defect's charge seems to go from +1 to 0. (+1/0) isn't settled, and came out 0.32 eV above the valence-band top and 3.31 eV below the conduction-band bottom. No negative state was found to be stable in the gap.", "Counting from the valence-band top, the study from r²SCAN's energies, in the same gap, has (+1/0) at 0.47 eV. That study's energy at a charge of +1 isn't plain r²SCAN's, whose self-interaction tends to spread a carrier. The trapped hole's energy is taken from its orbital, as calculated in the same structure without that carrier. Not all of that study's levels are settled.", "At a charge of 0, it has 7 O at 2.29 to 2.90 Å, where La had 7 O at 2.40 to 2.89 Å. At a charge of +1, with one unpaired electron and 73% of the atoms' spin on one Rh, it has 7 O at 2.27 to 3.01 Å, where La had 7 O at 2.40 to 2.89 Å.", "With self-interaction taken out, the study in r²SCAN traps a hole 0.47 eV from the valence-band top, at a charge of +1. Methods can differ by half an eV or more on such a carrier, even on one structure."], "on_the_method": {"known_error": "This sort of defect wasn't checked systematically, but donors' levels deeper than 0.1 eV were 0.3 eV from measured ones on average, and anion vacancies' 0.5 eV."}}, "run_times": {"this_property": ["Our DFT code, r²SCAN single point (20 atoms, 36 k-points): 19 s on 4 vCPUs (Intel Xeon).", "Our DFT code, HSE06 single point with band energies (20 atoms, 36 k-points, bands at 6 k-points): 3.5 min on 16 vCPUs (Intel Xeon).", "Our DFT code, r²SCAN single point with band energies (20 atoms, 80 k-points, bands at 4 k-points): 24 s on 4 vCPUs (Intel Xeon).", "Our DFT code, r²SCAN DFPT Γ-point phonons, permittivity and Born charges with their ground state (20 atoms, 60 k-points, further k-points of its own for the field's response): 96 s on 16 vCPUs (Intel Xeon).", "pydefect, finite-size charge corrections, 24 runs: 1 to 4 s each on 4 vCPUs, summing to 55 s.", "Its runs, timed or not, include those on the perfect crystal, and the semilocal search for the defect's structures."]}}